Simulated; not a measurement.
{"formula": "TiRhSi2", "space_group": "Pnma", "property": "orbital make-up of the electronic states", "method": {"name": "r²SCAN, with Löwdin's projections of the states", "program": "our DFT code", "known_error": "In our tests on 61 crystals, our DFT code and VASP agreed within 0.05 eV on a centre and 1 point on a share nine times in ten, but another choice of orbitals often changes a share by 10 to 60% of itself, and typically moves a centre by 0.1 eV, or by 0.3 for an early metal's d and 0.7 for a metal's p."}, "notes": ["Our DFT code projects the states on free atoms' orbitals, made orthogonal by Löwdin's method, and our own script averages over energy, so counts and shares are approximate.", "A shell's centre is the mean energy of the middle 80% of its filled states, over all its element's atoms, and its marks are the means around their 10% and 90% points. Its count includes its share of the bonds, so a formally empty shell has one too.", "Energies are from the Fermi level, and states are counted down to −12 eV, or −17 for Ti 3d and Si 3p. A shell may have gaps between its marks, so its centre is a mean and needn't be a level. Weight in a distant band can pull a mark far out, and the centre too.", "Densities of states are of both spins, and are converged to about 5%, except beside narrow peaks and in dips. Those at the Fermi level are averaged over about 0.1 eV, so beside a steep edge they take in its tail.", "The rest of the states lies in shells that aren't named, such as most elements' outer s, or in no orbital, as between the atoms. Most metals' empty p shells aren't projected on, so their neighbours' counts and shares take in part of that weight."], "structure": {"cell": {"a": 6.216, "b": 3.902, "c": 9.253}, "sites": [["Ti", "4c", 0.2498, 0.25, 0.1882], ["Rh", "4c", 0.0833, 0.25, 0.9028], ["Si", "4c", 0.2263, 0.25, 0.4782], ["Si", "4c", 0.4549, 0.25, 0.8372]], "relaxed_in": "r²SCAN", "starting_structure": "a calculated one from the Alexandria database"}, "values": {"filled_shells": {"Ti 3d": {"electrons_per_atom": 3.0, "centre_eV": -2.34, "lower_mark_eV": -6.4, "upper_mark_eV": -0.3}, "Rh 4d": {"electrons_per_atom": 8.4, "centre_eV": -4.13, "lower_mark_eV": -6.5, "upper_mark_eV": -2.0}, "Si 3p": {"electrons_per_atom": 2.8, "centre_eV": -4.89, "lower_mark_eV": -9.0, "upper_mark_eV": -1.8}}, "states_at_the_fermi_level_per_eV_per_atom": 0.46, "mean_states_per_eV_per_atom_in_ranges_from_the_fermi_level": {"−1.5 to 0 eV": 0.33, "−0.3 to 0 eV": 0.42, "0 to 0.3 eV": 0.52, "0 to 1.5 eV": 0.81}, "shares_at_the_fermi_level_percent": {"Ti 3d": 67, "Rh 4d": 13, "Si 3p": 11, "the rest": 9}, "states_at_the_fermi_level_per_eV_per_atom_of_its_element": {"Ti 3d": 1.24, "Rh 4d": 0.25, "Si 3p": 0.1}}, "ground_state": {"method": "r²SCAN", "program": "our DFT code", "energy_above_hull_meV_per_atom": 62, "magnetic_order": "none"}, "notes_on_the_results": {"notes": ["Within 1.5 eV of the Fermi level the density of states, per eV and atom and averaged over about 0.1 eV, is highest (1.14) at +0.45 eV. Within 1.5 eV of the Fermi level it is lowest (0.19) at −0.90 eV."]}, "run_times": {"this_property": ["Our DFT code, r²SCAN single point with density of states (16 atoms, 216 k-points, 1,309-point k-mesh for the density of states): 30 s on 16 vCPUs (AMD EPYC)."]}}